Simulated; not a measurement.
{"formula": "Ti6FeZn2", "space_group": "P-62m", "property": "altermagnetism and spin splitting", "method": {"name": "r²SCAN", "program": "dft", "known_error": "Its classing of a given order agreed with a second analysis for all 137 antiferromagnets in our tests, so it is as sure as the calculated order and structure."}, "notes": ["The remaining notes are on the crystal's structure and ground state.", "r²SCAN puts the magnetic metals Cr, Fe and Co too low in energy beside many of their compounds, so one that has been made can seem unstable, most of all where that element is among its competing phases.", "r²SCAN can give a metal moments that are too large, or that the real one lacks, and can choose the wrong order."], "values": {"is_altermagnet": false, "largest_spin_moment_within_a_sphere_μB": 1.11}, "structure": {"cell": {"a": 7.357, "c": 3.04}, "sites": [["Ti", "3f", 0.3898, 0, 0], ["Ti", "3g", 0.747, 0, 0.5], ["Fe", "1a", 0, 0, 0], ["Zn", "2d", "1/3", "2/3", 0.5]], "relaxed_in": "r²SCAN", "starting_structure": "a calculated one from the Alexandria database"}, "ground_state": {"method": "r²SCAN", "program": "dft", "energy_above_hull_meV_per_atom": 83, "magnetic_order": "antiferromagnetic"}, "notes_on_the_results": {"notes": ["In the calculated order, spins are parallel out to 6.08 Å, and opposed in 2/3 of the Fe–Fe pairs at 7.36 Å and in 2/3 at 7.96 Å. The real crystal's pattern can be another.", "It isn't an altermagnet, since a translation takes one spin's atoms to the other's, which makes the two spins' bands the same at every k-point. None of the orders that were searched is one."]}}